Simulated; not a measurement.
{"formula": "SrAg2", "space_group": "Imma", "property": "orbital make-up of the electronic states", "method": {"name": "r²SCAN, with Löwdin's projections of the states", "program": "our DFT code", "known_error": "In our tests on 61 crystals, our DFT code and VASP agreed within 0.05 eV on a centre and 1 point on a share nine times in ten, but another choice of orbitals often changes a share by 10 to 60% of itself, and typically moves a centre by 0.1 eV, or by 0.3 for an early metal's d and 0.7 for a metal's p."}, "notes": ["Our DFT code projects the states on free atoms' orbitals, made orthogonal by Löwdin's method, and our own script averages over energy, so counts and shares are approximate.", "A shell's centre is the mean energy of the middle 80% of its filled states, over all its element's atoms, and its marks are the means around their 10% and 90% points. Its count includes its share of the bonds, so a formally empty shell has one too.", "Energies are from the Fermi level, and states are counted down to −12 eV. A shell may have gaps between its marks, so its centre is a mean and needn't be a level. Weight in a distant band can pull a mark far out, and the centre too.", "Densities of states are of both spins, and are converged to about 5%, except beside narrow peaks and in dips. Those at the Fermi level are averaged over about 0.1 eV, so beside a steep edge they take in its tail.", "The empty d shell of Sr is projected on for the shares, and not for the counts.", "The d shell of Sr is wide enough to take in part of the neighbours' states, so its weight at the Fermi level can be too high."], "caution": "Some of these results are doubtful; see the notes after them.", "structure": {"cell": {"a": 4.809, "b": 7.703, "c": 8.27}, "sites": [["Sr", "4e", 0, 0.25, 0.0448], ["Ag", "8h", 0, 0.0548, 0.6629]], "relaxed_in": "r²SCAN", "starting_structure": "a measured one from the Crystallography Open Database"}, "values": {"filled_shells": {"Ag 4d": {"electrons_per_atom": 9.9, "centre_eV": -4.94, "lower_mark_eV": -5.7, "upper_mark_eV": -4.0}}, "states_at_the_fermi_level_per_eV_per_atom": 0.35, "mean_states_per_eV_per_atom_in_ranges_from_the_fermi_level": {"−1.5 to 0 eV": 0.3, "−0.3 to 0 eV": 0.31, "0 to 0.3 eV": 0.37, "0 to 1.5 eV": 0.59}, "shares_at_the_fermi_level_percent": {"Sr 4d": 42, "Ag 4d": 5, "the rest": 53}, "states_at_the_fermi_level_per_eV_per_atom_of_its_element": {"Sr 4d": 0.44, "Ag 4d": 0.024}}, "ground_state": {"method": "r²SCAN", "program": "our DFT code", "energy_above_hull_meV_per_atom": 0, "magnetic_order": "none"}, "notes_on_the_results": {"notes": ["Within 1.5 eV of the Fermi level the density of states, per eV and atom and averaged over about 0.1 eV, is highest (0.80) at +1.10 eV. Within 1.5 eV of the Fermi level it is lowest (0.22) at −1.40 eV.", "The rest of the states lies in shells that aren't named, such as most elements' outer s, or in no orbital, as between the atoms. At the Fermi level it is so large that the named shells are a poor description. Most metals' empty p shells aren't projected on, so their neighbours' counts and shares take in part of that weight.", "The remaining notes are on the crystal's structure and ground state.", "Learned potentials relaxed some other structures of this formula and put them higher, and DFT didn't calculate them, so one may still be lower."]}, "run_times": {"this_property": ["Our DFT code, r²SCAN single point with density of states, 2 runs (6 atoms, 9×9×9 k-mesh, 16×16×16 k-mesh for the density of states): 19 to 42 s each on 16 vCPUs.", "Of these, the runs added for the analysis of the shells used 5.1 vCPU-minutes.", "Of these, the runs added for the analysis of the Fermi level used 11 vCPU-minutes."]}}